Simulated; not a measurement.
{"formula": "ScOF", "space_group": "Pbca", "property": "spin–orbit splittings at the band edges", "method": {"name": "r²SCAN with spin–orbit coupling", "program": "dft", "known_error": "In our tests on 11 semiconductors with no atom heavier than tellurium, r²SCAN's split-off energies were typically 5% under the measured ones (in Carrier and Wei, arXiv:cond-mat/0403409), while its gaps are usually too narrow, and its spin splittings have had only one test against measurement (Sakano et al., arXiv:1205.3005)."}, "notes": ["The bands, and so the gap, were made self-consistent with spin–orbit coupling, with no atom moved.", "The crystal has an inversion, which with time reversal keeps every level twofold, so no band's spins are split.", "Coordinates of k are in the reciprocal axes of the conventional cell.", "The remaining notes are on the crystal's structure and ground state.", "The gap in r²SCAN is typically 20 to 30% too narrow, by our tests."], "caution": "The crystal's structure or ground state is in some doubt; see the notes after the results.", "values": {"r²SCAN_gap_without_the_coupling_eV": 5.16, "r²SCAN_gap_with_the_coupling_eV": 5.16, "valence_top_at": "Γ", "conduction_bottom_at": "near k = (0, 0.42, 0)", "valence_spin_splitting_meV": 0, "valence_spin_splitting_coefficient_α_eV_Å": 0, "conduction_spin_splitting_meV": 0, "conduction_spin_splitting_coefficient_α_eV_Å": 0}, "structure": {"cell": {"a": 5.309, "b": 10.119, "c": 10.003}, "sites": [["Sc", "8c", 0.1366, 0.0353, 0.1381], ["Sc", "8c", 0.1552, 0.236, 0.3905], ["O", "8c", 0.0911, 0.6267, 0.5062], ["O", "8c", 0.0997, 0.6532, 0.243], ["F", "8c", 0.103, 0.6192, 0.9911], ["F", "8c", 0.1409, 0.0949, 0.7635]], "relaxed_in": "r²SCAN", "starting_structure": "a calculated one from the Open Quantum Materials Database"}, "ground_state": {"method": "r²SCAN", "program": "dft", "energy_above_hull_meV_per_atom": 27, "magnetic_order": "none"}, "notes_on_the_results": {"notes": ["Without the coupling, neither edge is a threefold level that lies clear of the other bands, so no split-off energy is given.", "The remaining notes are on the crystal's structure and ground state.", "The crystal lies 27 meV per atom above another structure of this formula, one from the Materials Project in space group P2_1/c."]}, "run_times": {"this_property": ["r²SCAN+SOC single point with band energies (48 atoms, 24 k-points, with a search for the band edges over many further k-points): 1.8 min on 16 vCPUs (Intel Xeon)."]}}